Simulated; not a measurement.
{"material": "amorphous Ga₀.₈Nb₀.₂O₁.₇ on monolayer MoS₂", "family": "amorphous insulators on monolayer channels", "design": {"channel": "MoS2", "host": "Ga", "guest": "Nb", "share": 0.2, "nitrogen": 0}, "what": "one periodic stack of amorphous Ga₀.₈Nb₀.₂O₁.₇ and monolayer MoS₂, with two interfaces", "formula": "Ga40Mo12Nb10H8O89S24", "method": "A stack is periodic, with one perfect trigonal prismatic sheet of 12 formula units between the two faces of a film of the insulator. The film was melted and quenched alone by the learned potential PET-MAD, with every mass set to 25 u, and four hydrogens on each face, which extra anions balance (two H₂O in an oxide). Restraints kept it within 21 Å, the anions apart, and each hydrogen on an anion near its face. That potential, with D3's dispersion, laid the sheet on the film and set the stack's height. Then r²SCAN+rVV10 relaxed its atoms for up to about eight steps at Γ, and r²SCAN at one other k-point lined up the sheet and the film's middle by the potentials at their atoms. The insulator's edges are medians over 6 cells of the glass alone, which PET-MAD quenched and r²SCAN relaxed. They are from PBE0 with 1/ε∞ of exact exchange, in one snapshot of PET-MAD's zero-point and 300 K vibrations. The sheet is cut from the 2H crystal, as r²SCAN+rVV10 relaxes that. Its edges are the free sheet's in HSE06, each moved as spin–orbit coupling moves r²SCAN's. The code is our DFT code, but for the crystal, the spin–orbit shifts and the glass's ε∞, which are VASP's.", "check_against_measurements": {"summary": "This method failed its check, against 20 barriers for holes by photoemission on MoS₂ and WS₂ of one or more layers. A change of insulator was 1.31 eV off (root mean square), where 0.5 was allowed and predicting no change gives 1.28. The values were 1.0 eV off, and the worst, one each of TiO₂ and ZnO, 2.5 eV. Three changes of channel on silica were 0.95 eV off, against 0.57. Six conduction edges by internal photoemission were from 0.4 eV too low to 1.4 eV too high. These figures are from before hydrogen was tethered to the anions in the melt. The channel's gap, which the barrier for electrons subtracts, is unchecked, as are the density, the permittivity and the bonds.", "properties": {}}, "caveats": ["The barriers rest on the dipoles of the film's faces, which the potential and the assumed amount of hydrogen set, and the standard errors leave that out. The potential feels no long-range field, and nothing keeps a film unpolarised. So a stack's barriers are for the film's middle, between faces whose own can differ by 2 eV. An insulator that is grown on a sheet may meet it quite differently, and its screening of the sheet's gap isn't included.", "A stack has a gap if r²SCAN gives it over 0.3 eV at its one k-point. The others are averaged in, and the mean is unsound if they are the majority.", "By our own rule, a cell is partly crystallised if its cations' strongest Bragg peak is over half a perfect crystal's. Glassy ones have 0.15 to 0.4 of it, and some lie between.", "The hybrid's gaps of these glasses can miss those of real films by about 2 eV either way. Silica's is 9.9 eV against a measured 8.9 (Afanas'ev and Stesmans, 2000).", "The quick quench leaves defects in some films, such as molecules of water, or silicon with under four anions."], "this_stack": {"electron_barrier_ev": 0.352, "hole_barrier_ev": 2.967, "r2scan_gap_at_one_k_point_ev": 1.812}, "mean_of_all_stacks": {"electron_barrier_ev": 0.733, "hole_barrier_ev": 2.585, "percent_with_a_gap": 100.0}, "partly_crystallised": false, "strongest_bragg_peak_of_the_cations": 0.139, "closest_pair_across_without_hydrogen": {"atoms": "S–O", "angstrom": 2.77}, "hydrogens_on_no_anion": 0, "oxygens_with_two_or_more_hydrogens": 1, "quench_ps": 15.3, "structure_from_learned_potential": {"lattice_angstrom": [[11.0, 0.0, 0.0], [-5.5, 9.526, 0.0], [0.0, 0.0, 25.519]], "sites_fractional": [["Mo", 0.1833, 0.6952, 0.0487], ["S", 0.849, 0.3601, 0.9888], ["S", 0.8488, 0.3624, 0.1102], ["Mo", 0.3491, 0.0287, 0.0489], ["S", 0.016, 0.6941, 0.9874], ["S", 0.0167, 0.6976, 0.1084], ["Mo", 0.1826, 0.1944, 0.0493], ["S", 0.847, 0.8609, 0.9876], ["S", 0.8484, 0.8606, 0.1095], ["Mo", 0.3489, 0.5269, 0.0497], ["S", 0.0159, 0.1945, 0.9887], ["S", 0.0156, 0.194, 0.1104], ["Mo", 0.5152, 0.8606, 0.0502], ["S", 0.1825, 0.5268, 0.9886], ["S", 0.1822, 0.5288, 0.1106], ["Mo", 0.5155, 0.3607, 0.0491], ["S", 0.1832, 0.0293, 0.9877], ["S", 0.1819, 0.0275, 0.1097], ["Mo", 0.6822, 0.6936, 0.049], ["S", 0.3489, 0.361, 0.9885], ["S", 0.3491, 0.3602, 0.1104], ["Mo", 0.848, 0.027, 0.0493], ["S", 0.5156, 0.694, 0.9891], ["S", 0.5164, 0.6937, 0.1107], ["Mo", 0.6813, 0.1935, 0.0498], ["S", 0.3501, 0.8623, 0.9884], ["S", 0.3488, 0.8632, 0.1099], ["Mo", 0.8484, 0.5277, 0.0487], ["S", 0.5164, 0.1946, 0.9882], ["S", 0.5148, 0.1947, 0.1103], ["Mo", 0.0155, 0.8624, 0.0479], ["S", 0.6816, 0.5272, 0.9879], ["S", 0.6825, 0.5277, 0.11], ["Mo", 0.0158, 0.3608, 0.0497], ["S", 0.6792, 0.025, 0.9896], ["S", 0.6827, 0.0282, 0.1111], ["O", 0.1295, 0.1896, 0.7239], ["Ga", 0.742, 0.121, 0.2551], ["Ga", 0.4112, 0.1727, 0.2875], ["O", 0.8875, 0.3067, 0.6179], ["O", 0.0951, 0.6433, 0.6717], ["O", 0.1623, 0.0972, 0.3904], ["O", 0.3618, 0.8282, 0.6248], ["Nb", 0.5676, 0.0865, 0.3867], ["Ga", 0.17, 0.4993, 0.342], ["Ga", 0.2665, 0.8395, 0.5627], ["Nb", 0.0245, 0.9402, 0.4257], ["O", 0.8287, 0.5044, 0.5722], ["Ga", 0.4715, 0.7637, 0.3479], ["O", 0.2331, 0.0011, 0.697], ["O", 0.013, 0.2638, 0.8151], ["O", 0.481, 0.1173, 0.4421], ["Nb", 0.971, 0.4108, 0.7949], ["Ga", 0.8494, 0.0898, 0.8364], ["O", 0.7055, 0.348, 0.667], ["O", 0.8917, 0.4695, 0.3161], ["O", 0.1208, 0.2573, 0.6301], ["O", 0.564, 0.5747, 0.5215], ["O", 0.1383, 0.6131, 0.3847], ["O", 0.3814, 0.2733, 0.6612], ["Ga", 0.4458, 0.4594, 0.3458], ["Ga", 0.9808, 0.6361, 0.6121], ["O", 0.5901, 0.3207, 0.2665], ["O", 0.5347, 0.4455, 0.7369], ["Ga", 0.4297, 0.9344, 0.2544], ["Ga", 0.5178, 0.3065, 0.4376], ["O", 0.5033, 0.8294, 0.2832], ["Ga", 0.2569, 0.6388, 0.643], ["O", 0.5776, 0.088, 0.2267], ["O", 0.274, 0.7794, 0.2237], ["O", 0.0812, 0.3386, 0.5304], ["O", 0.6856, 0.7367, 0.2474], ["O", 0.0754, 0.3104, 0.3577], ["Ga", 0.1524, 0.1965, 0.3363], ["O", 0.997, 0.3787, 0.7173], ["Nb", 0.8966, 0.9267, 0.2636], ["Ga", 0.4404, 0.2874, 0.7883], ["O", 0.9967, 0.8782, 0.2168], ["O", 0.466, 0.1327, 0.766], ["O", 0.8813, 0.8491, 0.3328], ["O", 0.0409, 0.1024, 0.2833], ["O", 0.6044, 0.551, 0.6256], ["O", 0.8764, 0.2846, 0.2283], ["Ga", 0.8162, 0.2686, 0.6898], ["O", 0.9034, 0.0523, 0.4118], ["Ga", 0.2618, 0.9829, 0.7676], ["O", 0.6832, 0.4157, 0.4757], ["O", 0.5561, 0.3164, 0.5754], ["O", 0.8835, 0.684, 0.6689], ["O", 0.8766, 0.4281, 0.8532], ["O", 0.3265, 0.8691, 0.8053], ["O", 0.3591, 0.5652, 0.3447], ["O", 0.7997, 0.1429, 0.8948], ["O", 0.5272, 0.9202, 0.7195], ["Ga", 0.1386, 0.1917, 0.7972], ["Ga", 0.8299, 0.8175, 0.6737], ["O", 0.0911, 0.7746, 0.3089], ["O", 0.7892, 0.8294, 0.7441], ["Ga", 0.7092, 0.4328, 0.329], ["O", 0.4127, 0.8624, 0.3913], ["O", 0.3378, 0.2875, 0.313], ["O", 0.2178, 0.0895, 0.5848], ["O", 0.2605, 0.1213, 0.8101], ["O", 0.408, 0.0132, 0.5364], ["Ga", 0.5716, 0.3998, 0.669], ["O", 0.7645, 0.0781, 0.6742], ["O", 0.3938, 0.612, 0.5969], ["O", 0.287, 0.5199, 0.6939], ["Nb", 0.1417, 0.5198, 0.512], ["O", 0.4732, 0.4438, 0.4154], ["Ga", 0.586, 0.0231, 0.5227], ["Ga", 0.9937, 0.6425, 0.3603], ["O", 0.9196, 0.0557, 0.5556], ["O", 0.4703, 0.6812, 0.7774], ["Nb", 0.5782, 0.6825, 0.5888], ["O", 0.8092, 0.6897, 0.8416], ["O", 0.7689, 0.241, 0.7634], ["O", 0.8159, 0.5829, 0.3832], ["O", 0.6226, 0.9785, 0.456], ["O", 0.6015, 0.8909, 0.5683], ["O", 0.6735, 0.9792, 0.8051], ["O", 0.0748, 0.9772, 0.4937], ["O", 0.0851, 0.8073, 0.5765], ["Ga", 0.2443, 0.7786, 0.4269], ["O", 0.3796, 0.2768, 0.4921], ["Ga", 0.3306, 0.6969, 0.8156], ["Nb", 0.983, 0.9302, 0.5655], ["O", 0.5968, 0.3778, 0.8362], ["O", 0.9834, 0.4847, 0.4747], ["Ga", 0.9576, 0.4581, 0.2498], ["O", 0.1538, 0.5588, 0.7982], ["Ga", 0.7882, 0.5234, 0.8254], ["Ga", 0.9993, 0.6818, 0.7221], ["Nb", 0.2027, 0.1258, 0.6591], ["Ga", 0.4039, 0.5071, 0.7456], ["O", 0.7754, 0.2401, 0.4148], ["O", 0.9686, 0.018, 0.8247], ["Ga", 0.9112, 0.8393, 0.8006], ["Ga", 0.7434, 0.7004, 0.3717], ["O", 0.3684, 0.7186, 0.884], ["O", 0.6179, 0.7683, 0.3844], ["O", 0.6563, 0.8021, 0.6544], ["Ga", 0.729, 0.9063, 0.4336], ["Ga", 0.8872, 0.1905, 0.3771], ["O", 0.1366, 0.589, 0.5816], ["Ga", 0.7202, 0.2996, 0.5939], ["O", 0.2937, 0.0163, 0.2493], ["Ga", 0.388, 0.1723, 0.5484], ["O", 0.8884, 0.5311, 0.7639], ["O", 0.0612, 0.832, 0.7688], ["Nb", 0.5896, 0.958, 0.6426], ["O", 0.7328, 0.1069, 0.3318], ["Ga", 0.629, 0.8429, 0.7534], ["O", 0.989, 0.6201, 0.2185], ["O", 0.2938, 0.531, 0.4719], ["O", 0.8225, 0.8027, 0.4405], ["O", 0.5849, 0.2877, 0.3712], ["Ga", 0.4033, 0.4561, 0.4807], ["Ga", 0.5986, 0.0802, 0.7673], ["O", 0.0945, 0.8137, 0.4129], ["Ga", 0.6699, 0.4896, 0.5403], ["Ga", 0.978, 0.2275, 0.5849], ["Nb", 0.1193, 0.8042, 0.2393], ["O", 0.7929, 0.9944, 0.2325], ["Ga", 0.802, 0.3421, 0.4748], ["O", 0.9894, 0.9627, 0.6424], ["O", 0.1474, 0.5182, 0.271], ["O", 0.7293, 0.2116, 0.5286], ["Ga", 0.1268, 0.3412, 0.6916], ["O", 0.4563, 0.0535, 0.3263], ["O", 0.2455, 0.7442, 0.4968], ["O", 0.8086, 0.7734, 0.5664], ["O", 0.6247, 0.5519, 0.3207], ["O", 0.5834, 0.1044, 0.6156], ["O", 0.3174, 0.3708, 0.7967], ["H", 0.618, 0.2649, 0.2444], ["H", 0.6159, 0.7679, 0.2513], ["H", 0.6532, 0.6513, 0.2688], ["H", 0.2135, 0.6104, 0.2551], ["H", 0.4511, 0.7143, 0.8932], ["H", 0.8532, 0.2436, 0.8987], ["H", 0.3394, 0.9022, 0.8412], ["H", 0.5989, 0.3121, 0.8608]]}, "structure_after_r2scan": {"lattice_angstrom": [[11.0, 0.0, 0.0], [-5.5, 9.526, 0.0], [0.0, 0.0, 25.519]], "sites_fractional": [["Mo", 0.2181, 0.7739, 0.0557], ["S", 0.8821, 0.4399, 0.9954], ["S", 0.8835, 0.4401, 0.1174], ["Mo", 0.3833, 0.1077, 0.0562], ["S", 0.0504, 0.7737, 0.9949], ["S", 0.0542, 0.7774, 0.1165], ["Mo", 0.2168, 0.2743, 0.0558], ["S", 0.8825, 0.9409, 0.9947], ["S", 0.8843, 0.9415, 0.1168], ["Mo", 0.3833, 0.6069, 0.0563], ["S", 0.0491, 0.2736, 0.9946], ["S", 0.0502, 0.2737, 0.1174], ["Mo", 0.5501, 0.9409, 0.057], ["S", 0.2165, 0.6061, 0.9949], ["S", 0.2162, 0.606, 0.117], ["Mo", 0.5507, 0.4413, 0.0568], ["S", 0.2175, 0.1082, 0.9946], ["S", 0.2163, 0.1079, 0.1172], ["Mo", 0.7172, 0.774, 0.0565], ["S", 0.3847, 0.4414, 0.9951], ["S", 0.3829, 0.4403, 0.1176], ["Mo", 0.8827, 0.1074, 0.0562], ["S", 0.5505, 0.7744, 0.9955], ["S", 0.55, 0.7734, 0.118], ["Mo", 0.716, 0.2737, 0.0573], ["S", 0.3847, 0.9414, 0.995], ["S", 0.3831, 0.9413, 0.1173], ["Mo", 0.8841, 0.6075, 0.0567], ["S", 0.5507, 0.2748, 0.9954], ["S", 0.5488, 0.2736, 0.1182], ["Mo", 0.0508, 0.9419, 0.0556], ["S", 0.7175, 0.6075, 0.9955], ["S", 0.7182, 0.6082, 0.1182], ["Mo", 0.0496, 0.4401, 0.0561], ["S", 0.7144, 0.1077, 0.9968], ["S", 0.7173, 0.1069, 0.1182], ["O", 0.1205, 0.1656, 0.7218], ["Ga", 0.7282, 0.1062, 0.2532], ["Ga", 0.4048, 0.1574, 0.2834], ["O", 0.8803, 0.287, 0.6171], ["O", 0.0896, 0.6219, 0.6696], ["O", 0.1533, 0.0817, 0.389], ["O", 0.3537, 0.8084, 0.6224], ["Nb", 0.5586, 0.0692, 0.3838], ["Ga", 0.1611, 0.4838, 0.3396], ["Ga", 0.2581, 0.8197, 0.5605], ["Nb", 0.014, 0.9233, 0.4223], ["O", 0.8209, 0.4834, 0.5707], ["Ga", 0.4618, 0.7458, 0.3467], ["O", 0.2265, 0.9806, 0.6946], ["O", 0.0048, 0.2374, 0.8141], ["O", 0.4806, 0.1036, 0.4419], ["Nb", 0.9639, 0.3856, 0.7949], ["Ga", 0.8425, 0.0605, 0.8332], ["O", 0.6963, 0.3264, 0.6653], ["O", 0.8847, 0.4555, 0.3144], ["O", 0.1116, 0.236, 0.6289], ["O", 0.5554, 0.5546, 0.5198], ["O", 0.131, 0.5982, 0.3826], ["O", 0.3725, 0.2529, 0.6587], ["Ga", 0.4367, 0.4418, 0.344], ["Ga", 0.9756, 0.6145, 0.6096], ["O", 0.5829, 0.3111, 0.2656], ["O", 0.5279, 0.4222, 0.7346], ["Ga", 0.4159, 0.9147, 0.2522], ["Ga", 0.5106, 0.2883, 0.4361], ["O", 0.4897, 0.8116, 0.2819], ["Ga", 0.2501, 0.6179, 0.641], ["O", 0.5619, 0.0732, 0.227], ["O", 0.2618, 0.7636, 0.2217], ["O", 0.0765, 0.3233, 0.5301], ["O", 0.6735, 0.7234, 0.25], ["O", 0.0687, 0.2971, 0.3579], ["Ga", 0.1452, 0.1831, 0.3351], ["O", 0.9896, 0.3562, 0.7168], ["Nb", 0.8808, 0.9131, 0.2653], ["Ga", 0.4327, 0.2618, 0.7859], ["O", 0.9832, 0.8694, 0.2198], ["O", 0.4588, 0.1078, 0.7625], ["O", 0.8756, 0.8342, 0.3348], ["O", 0.0169, 0.0917, 0.2863], ["O", 0.5968, 0.5326, 0.6234], ["O", 0.8576, 0.2723, 0.2267], ["Ga", 0.8088, 0.2502, 0.6892], ["O", 0.8942, 0.036, 0.4105], ["Ga", 0.2551, 0.9582, 0.765], ["O", 0.6756, 0.3979, 0.4745], ["O", 0.5484, 0.2972, 0.574], ["O", 0.8774, 0.6615, 0.6661], ["O", 0.8705, 0.4099, 0.851], ["O", 0.3152, 0.8424, 0.8029], ["O", 0.35, 0.5478, 0.3429], ["O", 0.7882, 0.0957, 0.8939], ["O", 0.5143, 0.8934, 0.7168], ["Ga", 0.1315, 0.1665, 0.7952], ["Ga", 0.8222, 0.7939, 0.6701], ["O", 0.0819, 0.7577, 0.306], ["O", 0.7799, 0.8038, 0.7403], ["Ga", 0.7022, 0.4179, 0.3283], ["O", 0.4044, 0.8466, 0.3895], ["O", 0.3287, 0.2704, 0.3109], ["O", 0.2085, 0.0695, 0.5824], ["O", 0.2534, 0.0961, 0.8073], ["O", 0.3986, 0.9942, 0.5347], ["Ga", 0.5628, 0.3792, 0.6661], ["O", 0.7515, 0.058, 0.674], ["O", 0.3856, 0.5935, 0.5949], ["O", 0.2806, 0.4976, 0.6919], ["Nb", 0.1344, 0.5022, 0.5092], ["O", 0.4646, 0.425, 0.4137], ["Ga", 0.5764, 0.0051, 0.5205], ["Ga", 0.9859, 0.6279, 0.3582], ["O", 0.9132, 0.0371, 0.5541], ["O", 0.4627, 0.6576, 0.7749], ["Nb", 0.5705, 0.664, 0.5858], ["O", 0.7972, 0.6639, 0.8364], ["O", 0.7597, 0.22, 0.7625], ["O", 0.8085, 0.5662, 0.3826], ["O", 0.6137, 0.9601, 0.4546], ["O", 0.5929, 0.8716, 0.566], ["O", 0.668, 0.9557, 0.8007], ["O", 0.0644, 0.9575, 0.491], ["O", 0.0764, 0.7871, 0.574], ["Ga", 0.2353, 0.7633, 0.4245], ["O", 0.3718, 0.2584, 0.4908], ["Ga", 0.3245, 0.6728, 0.8141], ["Nb", 0.9756, 0.9099, 0.5623], ["O", 0.5888, 0.3508, 0.8332], ["O", 0.9751, 0.4653, 0.4727], ["Ga", 0.9483, 0.4467, 0.2473], ["O", 0.1484, 0.5319, 0.7978], ["Ga", 0.7779, 0.498, 0.8213], ["Ga", 0.9911, 0.6565, 0.7197], ["Nb", 0.1936, 0.1038, 0.6571], ["Ga", 0.3973, 0.4837, 0.7439], ["O", 0.7687, 0.2236, 0.4129], ["O", 0.9628, 0.9917, 0.82], ["Ga", 0.9031, 0.8135, 0.7964], ["Ga", 0.7343, 0.6828, 0.3718], ["O", 0.3672, 0.7054, 0.8818], ["O", 0.6096, 0.7531, 0.3828], ["O", 0.6507, 0.7844, 0.651], ["Ga", 0.7205, 0.8894, 0.4325], ["Ga", 0.8794, 0.1741, 0.3748], ["O", 0.1294, 0.572, 0.5791], ["Ga", 0.7132, 0.2794, 0.5926], ["O", 0.2803, 0.0012, 0.2471], ["Ga", 0.3795, 0.1536, 0.5468], ["O", 0.881, 0.5056, 0.7609], ["O", 0.0544, 0.8079, 0.7654], ["Nb", 0.5791, 0.9369, 0.6405], ["O", 0.7205, 0.0895, 0.3307], ["Ga", 0.6204, 0.8186, 0.7496], ["O", 0.9764, 0.6072, 0.2164], ["O", 0.287, 0.5135, 0.4699], ["O", 0.8128, 0.786, 0.4402], ["O", 0.5779, 0.2714, 0.3697], ["Ga", 0.3944, 0.4365, 0.4786], ["Ga", 0.5919, 0.0559, 0.7642], ["O", 0.0857, 0.7974, 0.4104], ["Ga", 0.6634, 0.4713, 0.539], ["Ga", 0.9705, 0.2083, 0.5834], ["Nb", 0.1076, 0.7914, 0.2362], ["O", 0.7773, 0.9785, 0.2319], ["Ga", 0.7933, 0.323, 0.4729], ["O", 0.9818, 0.941, 0.6398], ["O", 0.1371, 0.5014, 0.2685], ["O", 0.7227, 0.1927, 0.5272], ["Ga", 0.1198, 0.3197, 0.6908], ["O", 0.4435, 0.0386, 0.3254], ["O", 0.2368, 0.7261, 0.4945], ["O", 0.8003, 0.7528, 0.5642], ["O", 0.6169, 0.5365, 0.3205], ["O", 0.5751, 0.084, 0.6131], ["O", 0.3099, 0.3452, 0.7938], ["H", 0.6159, 0.2652, 0.2409], ["H", 0.6014, 0.7522, 0.2519], ["H", 0.6399, 0.6356, 0.2701], ["H", 0.2041, 0.593, 0.2524], ["H", 0.4499, 0.7042, 0.8931], ["H", 0.8626, 0.1822, 0.9083], ["H", 0.3275, 0.874, 0.8391], ["H", 0.5947, 0.2883, 0.8584]]}, "definitions": "The barrier for holes is the channel's valence edge less the insulator's, and that for electrons is the insulator's conduction edge less the channel's. By our own rule, the glass's valence edge passes over one filled level for every 20 anions, which in oxides usually puts it 0.2 to 0.7 eV under the highest, and with nitrogen can put it further. Its conduction edge passes over up to as many empty levels that are spread over fewer than ten atoms.", "run_times": ["r²SCAN and HSE06 on the channel in our DFT code, 2 runs (3 to 12 atoms): 8 to 30 s each on 16 vCPUs (AMD EPYC, Intel Xeon).", "melt, quench and vibrations of the glass with PET-MAD, 6 runs (119 atoms): 2,538 to 2,994 s each on 4 vCPUs (AMD EPYC).", "r²SCAN relaxation of the glass in our DFT code, 6 runs (119 atoms): 226 to 784 s each on 16 vCPUs (AMD EPYC).", "levels of the glass in our DFT code, once with HSE06 and twice with dielectric-dependent PBE0, 6 runs (119 atoms): 378 to 863 s each on 16 vCPUs (AMD EPYC, Intel Xeon).", "melt and quench of the film with PET-MAD, 16 runs (147 atoms): 2,465 to 3,676 s each on 4 vCPUs (AMD EPYC).", "relaxation of the sheet on the film with PET-MAD and D3, 16 runs (183 atoms): 520 to 2,591 s each on 4 vCPUs (AMD EPYC).", "r²SCAN+rVV10 relaxation of the stack in our DFT code, 16 runs (183 atoms): 68 to 281 s each on 16 vCPUs (AMD EPYC, Intel Xeon)."]}